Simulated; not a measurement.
{"formula": "Co2Mn3Cr(PO4)6", "space_group": "P1", "property": "refractive index and optical absorption", "method": {"name": "r²SCAN+U by independent particles, moved to HSE06's gap, without excitons, local fields, phonons or spin–orbit coupling", "program": "dft", "known_error": "We have no test on magnets, and in our tests on 54 other crystals with direct gaps over 1.2 eV, it missed the refractive index measured below the gap by 3% on average."}, "notes": ["The onsets share the error of HSE06's gap. In our tests on 44 magnetic insulators of 3d metals, HSE06 missed the measured gap, mostly an edge of absorption, by 0.7 eV on average, and was usually too wide.", "Coordinates of k are in the reciprocal axes of the conventional cell.", "The remaining notes are on the crystal's structure and ground state.", "In our tests on oxides, the gap in r²SCAN with a U missed measured ones by 0.5 eV on average, and was about as often too wide as too narrow.", "r²SCAN+U can choose the wrong magnetic order, or give one to a crystal that really has none.", "With a U, an order of the d orbitals can distort a crystal far more than it really does."], "caution": "Some of these results are doubtful; see the notes after them.", "values": {"refractive_index_at_long_wavelengths": 1.94, "electronic_permittivity": 3.78, "refractive_index_at_589_nm": 2.13, "refractive_index_at_589_nm_by_polarisation": {"at 35° from c": 2.06, "at 34° from a": 2.14, "nearly perpendicular to the ac plane": 2.2}, "birefringence_at_long_wavelengths": 0.057, "birefringence_at_589_nm": 0.14, "abbe_number": null, "onset_of_direct_absorption_at_1_per_μm_eV": 2.26, "onset_above_band_gap_eV": 0.19, "onset_of_direct_absorption_at_10_per_μm_eV": 2.61, "direct_absorption_at_589_nm_per_μm": 0, "efficiency_of_an_ideal_solar_cell_0.5_μm_thick_by_direct_absorption_percent": 16.0}, "structure": {"cell": {"a": 8.292, "b": 8.364, "c": 8.408, "alpha": 119.55, "beta": 90.29, "gamma": 119.17}, "sites": [["Co", "1a", 0, 0, 0], ["Co", "1a", 0.4962, 0.9946, 0.4944], ["Mn", "1a", 0.134, 0.7083, 0.8524], ["Mn", "1a", 0.6393, 0.7129, 0.3552], ["Mn", "1a", 0.8541, 0.2791, 0.137], ["Cr", "1a", 0.3561, 0.2771, 0.6365], ["P", "1a", 0.0361, 0.7812, 0.5322], ["P", "1a", 0.2467, 0.4953, 0.0376], ["P", "1a", 0.4594, 0.2145, 0.25], ["P", "1a", 0.5385, 0.7895, 0.7478], ["P", "1a", 0.7462, 0.496, 0.9579], ["P", "1a", 0.9488, 0.1984, 0.4491], ["O", "1a", 0.0437, 0.8098, 0.7293], ["O", "1a", 0.0783, 0.3148, 0.057], ["O", "1a", 0.1119, 0.1749, 0.4821], ["O", "1a", 0.1937, 0.6312, 0.0093], ["O", "1a", 0.2374, 0.9592, 0.55], ["O", "1a", 0.2614, 0.0536, 0.0927], ["O", "1a", 0.3025, 0.3665, 0.8779], ["O", "1a", 0.3767, 0.8177, 0.8029], ["O", "1a", 0.4081, 0.6693, 0.2398], ["O", "1a", 0.4477, 0.1721, 0.4102], ["O", "1a", 0.507, 0.5744, 0.6945], ["O", "1a", 0.513, 0.4485, 0.3315], ["O", "1a", 0.5618, 0.8274, 0.5818], ["O", "1a", 0.5859, 0.3138, 0.7603], ["O", "1a", 0.6153, 0.1806, 0.1746], ["O", "1a", 0.6757, 0.6091, 0.1168], ["O", "1a", 0.7406, 0.9757, 0.9129], ["O", "1a", 0.7446, 0.0059, 0.4196], ["O", "1a", 0.8169, 0.377, 0.9962], ["O", "1a", 0.8808, 0.818, 0.4954], ["O", "1a", 0.9113, 0.6853, 0.9492], ["O", "1a", 0.9334, 0.168, 0.2487], ["O", "1a", 0.9673, 0.4049, 0.6042], ["O", "1a", 0.9942, 0.5571, 0.371]], "relaxed_in": "r²SCAN+U (U = 2.3 eV on Co, 1.7 eV on Mn and 1 eV on Cr)", "starting_structure": "a calculated one from the Materials Project"}, "ground_state": {"method": "r²SCAN+U", "program": "dft", "energy_above_hull_meV_per_atom": 24, "magnetic_order": "ferrimagnetic", "kind_of_order_is_decided_in_this_method": false}, "notes_on_the_results": {"notes": ["Every transition is moved up by 1.34 eV, which makes the least direct gap 2.15 eV, as in HSE06. The band gap in HSE06 is 2.07 eV, and without phonons nothing is absorbed between the two.", "The transition across r²SCAN+U's least direct gap, at a point near k = (0.01, 0.33, −0.01), is forbidden or nearly so: its Kane energy 2|p|²/m is under 0.01 eV. No transition at that point up to 3.0 eV higher has a mean Kane energy of 1 eV.", "Some polarisation reaches 1 per μm at 2.19 eV, and at 2.37 eV all of them do, a spread of 0.18 eV. The first polarisation lies at 40° from c and the last at 4° from b, 90° apart.", "Up to 9 eV, the mean ε₂, smoothed by 0.1 eV, has peaks of 2.3 at 2.7 eV, 2.0 at 3.9 eV, 2.6 at 5.5 eV and 2.1 at 6.9 eV.", "The mean index rises by 0.2253 from 656 to 486 nm, for an Abbe number of 5.0, which doesn't count, since the crystal absorbs at or near those wavelengths.", "Sunlight (AM1.5G) offers 13.1 mA/cm² above the band gap of 2.07 eV, of which a film 500 nm thick on a mirror, with no reflection at its front, absorbs 9.8 by direct transitions. With only the radiative loss of a perfect absorber with that gap, a film's efficiency would be 16.0%. That is as uncertain as the absorption near the edge.", "The shift exceeds the gap that it corrects, so the strength of the absorption near the edge is uncertain. Where that absorption is strong, the index is uncertain too, even at long wavelengths. In a magnet one shift for all transitions is crude, and those within an ion's own shell, which colour many such crystals, are missing.", "The remaining notes are on the crystal's structure and ground state.", "The crystal's relaxation began in space group R3 with 36 atoms in the primitive cell, and didn't keep that symmetry.", "The magnetic order is undecided, since the lowest states are too close to rank with confidence.", "In rougher runs, whose k-points may differ, another magnetic order lies only 2.3 meV per Co or Mn or Cr atom above the one that is given, and has a gap in r²SCAN+U that is about 0.3 eV wider."]}, "run_times": {"this_property": ["HSE06 single point with band energies (36 atoms, 3×3×3 k-mesh, bands at 7 k-points, spin-polarised): 5.2 min on 16 vCPUs (AMD EPYC).", "r²SCAN+U single point with independent-particle optics (36 atoms, 144 k-points, 72-point k-mesh for the optics, 263 bands, k·p interpolation between the k-points, spin-polarised): 4.3 min on 16 vCPUs (AMD EPYC).", "r²SCAN+U single point with independent-particle optics (36 atoms, 144 k-points, 1 k-point for the optics, 75 empty bands, spin-polarised): 16 min on 16 vCPUs (AMD EPYC).", "Together these used 6.9 vCPU-hours."]}}